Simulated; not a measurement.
{"subject": "Diffusion of one Ta adatom on bare RuO₂(110)", "series": ["Adatoms on bare RuO₂(110), in which the adatom changes", "Ta adatoms on bare faces of compounds and semiconductors, in which the substrate changes"], "substrate": "The cell has Ru₃₆O₇₂ and one adatom, in 11.25 × 11.25 Å at 112°, and is 24.3 Å high. The slab was cut from the bulk crystal, with 3 trilayers. The lowest is held at the bulk's places. Its lattice constants are r²SCAN+rVV10's. This slab's lowest state is magnetic in r²SCAN+rVV10, and more weakly so in RPBE, which wasn't checked against a measurement. In rev-vdW-DF2 the slab's moments of over 0.3 μB are all parallel. The clean slab was relaxed in each semilocal method, also from one random shake, which found nothing lower by over 0.02 eV.", "method": {"rev-vdW-DF2": "Plane-wave PAW in the DFT code, with a cutoff of 510 eV (the middle of a smooth one), 3 × 3 k-points centred on Γ, Gaussian smearing of 0.15 eV extrapolated to zero, and a dipole correction. Spin is collinear, with a free moment. Each site and saddle is converged to 0.03 eV/Å on DFT's own forces, and each saddle's DFT curvature along its path is negative or nearly zero, unless a doubt says otherwise. Forces had an SCF tolerance of 1e-6 eV an atom, which is looser than the default. Each energy had the default, and the program's search for lower electronic states. In a magnetic slab that search keeps the order of the slab's moments.", "r²SCAN+rVV10": "Converged in the same way in the same cell, with a cutoff of 570 eV. rev-vdW-DF2's points didn't give its barriers, so it had a search of its own, from those paths.", "RPBE": "Converged in the same way in the same cell, with a cutoff of 510 eV. Its points began at rev-vdW-DF2's, and it had no search of its own for other sites or paths.", "search": "The learned potential PET-MAD-S v1.6.0 and then PET-OMAD-S v1.0.0, corrected to this case's 173 rev-vdW-DF2 points, proposed the structures. From 11 unlike places it found 5 sites and traced 29 paths between sites. Exchange with the surface's atoms isn't covered. Every energy here is DFT's, but which sites a saddle joins, and the stability of each point in other directions, rest on that corrected potential.", "left_out": "The energies have no zero-point or thermal part, and no spin–orbit coupling. The cell is neutral, and the surface has no defects but those named."}, "known_errors": ["Against 87 measured barriers on flat faces, mostly of metals, r²SCAN+rVV10's median error is 26% (0.08 eV), more often too high than too low, which misses our mark of 20%. Between cases that share an adatom or a substrate and differ by over 0.1 eV, it has the right order in 169 of 186 pairs, with a mean error of 47% of the mean difference. The measurements have errors too, and those of different laboratories sometimes differ severalfold. Only 9 of them aren't on metals (Ge(001), Si(001), TiO2(110), graphene), and there the median error is 31% (0.09 eV), or 26% in PBEsol.", "Against 26 measured adsorption energies of metal atoms, nearly all on metals, r²SCAN+rVV10's median error is 26% (0.53 eV; always guessing the measured median gives 15%), and it binds too strongly in 21. That misses our mark of 10%.", "A harder search from other starts, begun on another potential, was made for 19 random cases of this sort (4 slower ones, on the less symmetric faces above all, had not ended, and may do worse). It changed 1 of 18 barriers by over 0.03 eV (+0.12 eV), and 3 more had a value in only one of the searches. Rearranged structures are only met by chance, and it met one over 0.1 eV below the usual search's lowest in 4 of those cases. In one its lowest site was 0.1 eV (3%) lower.", "Thicker or wider slabs of this sort weren't tried with an adatom."], "meanings": "An adsorption energy is from the clean slab and the free atom, and is negative where the atom binds. A barrier for hopping is the highest saddle on the lowest route that was found from the adatom's lowest site to a copy of it, less that site's energy. A structure counts as rearranged, and not as a site, if an atom of the slab has left its place, or if the adatom lies over 2 Å below where it would touch the slab from above (by covalent radii).", "doubts": ["Some of these results are doubtful; see the notes after them."], "energies_eV": {"barrier for hopping, in the easiest direction": {"rev-vdW-DF2": 1.818, "RPBE": 1.977}, "adsorption energy": {"rev-vdW-DF2": -9.439, "RPBE": -8.515}, "adsorption energy in the rearranged structure": {"rev-vdW-DF2": -11.431}}, "not_found": ["r²SCAN+rVV10 has no barrier for hopping in the easiest direction, as its search ended with no route whose site and highest saddle it had both matched to converged ones.", "rev-vdW-DF2 has no barrier for hopping in any other direction, as it didn't converge on a saddle at the top of the path.", "The adsorption energy isn't given in r²SCAN+rVV10. Near rev-vdW-DF2's site it converged to -10.82 eV, in a structure that its search didn't count as a site, and the lowest one that it did count has -9.03 eV."], "agreement_between_methods": ["The barrier for hopping spans 0.159 eV among these 2 methods, or 8% of their mean size.", "The adsorption energy spans 0.924 eV among these 2 methods, or 10% of their mean size.", "They agree on the sign of each energy that more than one of them gives."], "routes_in_rev-vdW-DF2": {"barrier for hopping, in the easiest direction": "The route runs along the [001] rows. On the corrected potential the route has 3 moves, of 1.6, 0.1 and 1.6 Å, and advances by (2.6, -1.7) Å. A move of under 0.3 Å is the surface's own rearrangement, such as a dimer's flip."}, "sites_and_saddles_in_rev-vdW-DF2": {"lowest site": {"nearest_neighbours_A": "2 O at 1.86, 1 O at 1.95, 1 Ru at 2.45", "height_over_the_clean_slab's_outermost_atom_A": 0.25, "most_displaced_atom_of_the_slab": "Ru, by 0.78 Å", "adatom's_Bader_charge_e": 2.13, "adatom's_Hirshfeld_moment_muB_along_the_top_layer's": 0.01, "change_in_the_work_function_eV": -0.21, "atoms_around_the_adatom_A": "Ta 0.00 0.00 0.00; O 1.80 -0.28 0.33; O -0.93 1.57 0.33; O -0.46 -0.68 -1.76; Ru 0.72 1.07 -2.08; Ru 0.11 -2.67 -1.54; Ru -2.53 -0.89 -1.54; O 2.03 -0.15 -2.70; O -0.89 1.83 -2.70; O 1.72 2.54 -1.51; Ru 3.13 -0.91 -1.26; Ru -2.01 2.57 -1.26; O 2.06 -2.55 -1.39; O -3.13 0.97 -1.39; O -1.86 -2.74 -1.38"}, "saddle of the hop in the easiest direction": {"energy_over_the_lowest_site_eV": 1.818, "nearest_neighbours_A": "1 O at 1.90, 1 O at 1.91, 1 Ru at 2.32, 1 O at 2.51, 1 Ru at 2.66, 1 O at 2.70, 1 Ru at 2.76", "height_over_the_clean_slab's_outermost_atom_A": 0.1, "most_displaced_atom_of_the_slab": "O, by 0.69 Å", "adatom's_Bader_charge_e": 1.86, "adatom's_Hirshfeld_moment_muB_along_the_top_layer's": 0.01, "change_in_the_work_function_eV": -0.58, "adatom's_rough_share_of_the_motion_along_the_path": 0.3, "atoms_around_the_adatom_A": "Ta 0.00 0.00 0.00; O 1.72 0.79 0.07; O -0.40 0.61 -1.77; Ru 0.44 -1.80 -1.39; O -1.62 -1.55 -1.11; Ru 0.77 2.16 -1.34; O -0.63 2.63 -0.06; Ru -2.35 0.32 -1.42; O 2.37 -1.40 -1.37; O 2.10 1.20 -2.52; Ru 3.35 0.25 -1.25; O 0.30 -1.42 -3.33; O 1.07 -3.45 -0.62; O -2.92 2.16 -1.36; O -0.48 3.05 -2.58; O -2.31 0.22 -3.33"}, "other site 1": {"energy_over_the_lowest_site_eV": 0.931, "nearest_neighbours_A": "2 O at 1.88, 1 O at 1.89, 1 Ru at 2.59, 1 Ru at 2.61, 1 Ru at 2.99", "height_over_the_clean_slab's_outermost_atom_A": 0.01, "most_displaced_atom_of_the_slab": "Ru, by 1.11 Å, with its neighbours 1 O at 1.91, 1 O at 1.98, 1 O at 2.06, 1 O at 2.10, 1 O at 2.21, 1 Ru at 2.59, 1 Ru at 2.74, 1 O at 2.92, 1 Ta at 2.99 Å", "adatom's_Bader_charge_e": 2.09, "adatom's_Hirshfeld_moment_muB_along_the_top_layer's": 0.05, "change_in_the_work_function_eV": -0.37, "atoms_around_the_adatom_A": "Ta 0.00 0.00 0.00; O -1.43 0.66 -1.02; O 1.07 1.49 0.43; O 0.94 -1.21 -1.11; Ru -0.24 2.33 -1.11; Ru 2.28 0.54 -1.14; Ru -0.89 -2.34 -1.64; O 1.01 1.41 -2.45; O -2.75 -1.45 -1.19; O 0.08 -3.39 -0.27; O -1.58 3.11 -0.01; O 3.47 -0.47 -0.05; O -0.81 -1.29 -3.25; Ru -3.35 0.39 -1.35; Ru 1.72 -3.10 -1.29; O 0.85 3.89 -1.18; O 3.40 2.11 -1.11"}, "other site 2": {"energy_over_the_lowest_site_eV": 1.181, "nearest_neighbours_A": "1 O at 1.90, 1 O at 1.93, 1 O at 1.95, 1 Ru at 2.58, 1 Ru at 2.67, 1 Ru at 2.79", "height_over_the_clean_slab's_outermost_atom_A": 0.1, "most_displaced_atom_of_the_slab": "O, by 1.13 Å, with its neighbours 1 Ta at 1.93, 1 Ru at 1.99 Å", "adatom's_Bader_charge_e": 2.04, "adatom's_Hirshfeld_moment_muB_along_the_top_layer's": 0.09, "change_in_the_work_function_eV": -0.27, "atoms_around_the_adatom_A": "Ta 0.00 0.00 0.00; O 1.12 1.53 0.15; O -1.66 0.96 -0.23; O 1.42 -1.16 -0.67; Ru -1.25 -1.58 -1.62; Ru -0.33 2.36 -1.21; Ru 2.44 0.55 -1.24; O 1.02 1.33 -2.48; O -2.94 -1.28 -1.00; O -0.13 -3.10 -1.37; O -0.62 -1.07 -3.33; Ru -3.26 0.59 -1.36; Ru 1.82 -2.92 -1.43; O -1.40 3.55 -0.05; O 3.81 -0.21 -0.13; O 0.83 3.85 -1.45"}, "rearranged structure": {"energy_over_the_lowest_site_eV": -1.993, "place": "beneath the surface", "nearest_neighbours_A": "1 O at 1.85, 1 O at 1.86, 1 O at 1.93, 1 O at 2.12, 1 O at 2.25, 1 O at 2.26, 1 Ru at 2.73", "height_over_the_clean_slab's_outermost_atom_A": -0.52, "most_displaced_atom_of_the_slab": "Ru, by 2.20 Å, with its neighbours 1 O at 1.97, 3 O at 2.06, 2 O at 2.19, 1 Ru at 2.58, 2 Ru at 2.61, 1 Ta at 2.73, 2 Ru at 2.92 Å", "adatom's_Bader_charge_e": 2.73, "adatom's_Hirshfeld_moment_muB_along_the_top_layer's": 0.01, "change_in_the_work_function_eV": 0.03, "atoms_around_the_adatom_A": "Ta 0.00 0.00 0.00; O 1.33 -0.92 0.91; O -1.35 0.90 0.91; O 1.04 1.54 -0.52; O -1.19 -1.75 -0.02; O 0.98 -1.02 -1.76; O -1.32 0.54 -1.76; Ru -1.01 -1.48 -2.06; Ru 2.48 -1.88 -0.51; Ru -2.67 1.62 -0.51; Ru 3.01 1.64 -0.80; Ru 0.40 3.41 -0.80; O 3.55 -0.25 -0.66; O -1.55 3.21 -0.66; Ru -0.58 -3.64 -0.64; Ru -3.17 -1.88 -0.64; O 1.39 -3.49 -0.53; O -3.77 0.01 -0.53; O 0.59 0.88 -3.87; Ru 1.22 -0.99 -3.88; Ru -1.38 0.77 -3.88"}}, "in_the_other_searches": {"r²SCAN+rVV10": {"lowest site": {"nearest_neighbours_A": "1 O at 1.83, 1 O at 1.99, 1 O at 2.00, 1 O at 2.02, 1 Ru at 2.46", "size_of_the_adatom's_moment_muB": 0.02}}}, "clean_surface": {"work_function_eV": {"rev-vdW-DF2": 5.67, "r²SCAN+rVV10": 5.67, "RPBE": 5.34}, "top_layer's_d_band_centre_from_the_Fermi_level_eV": {"rev-vdW-DF2": {"Ru": -1.2}}, "largest_Hirshfeld_moment_of_an_atom_muB": {"rev-vdW-DF2": 0.47, "r²SCAN+rVV10": 1.47, "RPBE": 0.63}}, "free_atom": {"moment_muB": {"rev-vdW-DF2": 3.0, "r²SCAN+rVV10": 3.0, "RPBE": 3.0}}, "notes_on_the_results": {"doubts": ["In RPBE another search's lowest site relaxed into a rearranged structure, 0.04 eV under its own. So its barriers are those of a metastable adatom.", "The search in rev-vdW-DF2 ended with a site or path that DFT hadn't converged and that might change a barrier.", "In rev-vdW-DF2 the routes are those of an earlier round of the search. The last round's corrected potential lost one of them, or put its site or top at a point that DFT hadn't converged, within 0.1 eV.", "The search met a structure in which the atom has gone beneath the surface, or displaced or reacted with its atoms, and which is 1.99 eV lower in rev-vdW-DF2 and 2.94 eV lower in r²SCAN+rVV10. So any barriers are those of a metastable adatom, and the barrier to that structure, which wasn't calculated, may be lower.", "In rev-vdW-DF2 a path between sites that is lower than the hop leads down into a rearranged structure, on the corrected potential. It wasn't counted as a hop, so the atom may well sink or react before it hops, and no rates are given."]}, "run_times": ["r²SCAN+rVV10 relaxation of a clean slab (108 atoms): 1,003 s on 16 vCPUs (AMD EPYC).", "rev-vdW-DF2 relaxation of a clean slab, 2 runs (108 atoms): 111 to 1,212 s each on 16 vCPUs (AMD EPYC).", "search for sites and paths on the learned potential PET-MAD-S v1.6.0 (109 atoms): 2,922 s on 8 vCPUs (AMD EPYC).", "rev-vdW-DF2 single points that steer the search in the DFT code, 14 runs (109 atoms): 313 to 1,660 s each on 16 vCPUs (AMD EPYC, AMD EPYC 9755, Intel Xeon).", "search for sites and paths on the learned potential PET-OMAD-S v1.0.0, corrected to the DFT points so far, 6 runs (109 atoms): 2,416 to 6,432 s each on 8 vCPUs (AMD EPYC, Intel Xeon).", "rev-vdW-DF2 points that settle a minimum, and its search for lower states, in the DFT code, 3 runs (109 atoms): 759 to 4,660 s each on 16 vCPUs (AMD EPYC, Intel Xeon).", "rev-vdW-DF2 points that settle a saddle, and its search for lower states, in the DFT code, 6 runs (109 atoms): 572 to 2,067 s each on 16 vCPUs (AMD EPYC, Intel Xeon).", "rev-vdW-DF2 single points that steer the search in the DFT code, 6 runs (109 atoms): 20 to 91 s each on one H100.", "rev-vdW-DF2 points that settle a saddle, and its search for lower states, in the DFT code, 14 runs (109 atoms): 54 to 344 s each on one H100.", "rev-vdW-DF2 points that settle a minimum, and its search for lower states, in the DFT code, 3 runs (109 atoms): 83 to 137 s each on one H100.", "search for sites and paths on the learned potential PET-OMAD-S v1.0.0, corrected to the DFT points so far, 11 runs (109 atoms): 2,396 to 14,254 s each on 16 vCPUs (AMD EPYC, Intel Xeon).", "rev-vdW-DF2 single point of a clean slab, with the search for lower states, in the DFT code (108 atoms): 572 s on 16 vCPUs (AMD EPYC).", "rev-vdW-DF2 states of a free atom in the DFT code (1 atoms): 44 s on 8 vCPUs (AMD EPYC).", "r²SCAN+rVV10 single point of a clean slab, with the search for lower states, in the DFT code (108 atoms): 760 s on 16 vCPUs (AMD EPYC).", "r²SCAN+rVV10 states of a free atom in the DFT code (1 atoms): 64 s on 8 vCPUs (AMD EPYC).", "r²SCAN+rVV10 points that settle a minimum, and its search for lower states, in the DFT code, 5 runs (109 atoms): 104 to 183 s each on one H100.", "r²SCAN+rVV10 points that settle a saddle, and its search for lower states, in the DFT code, 18 runs (109 atoms): 49 to 409 s each on one H100.", "r²SCAN+rVV10 single points that steer the search in the DFT code, 13 runs (109 atoms): 22 to 64 s each on one H100.", "RPBE relaxation of a clean slab, 2 runs (108 atoms): 69 to 677 s each on 16 vCPUs (AMD EPYC, Intel Xeon).", "RPBE single point of a clean slab, with the search for lower states, in the DFT code (108 atoms): 372 s on 16 vCPUs (AMD EPYC).", "RPBE states of a free atom in the DFT code (1 atoms): 22 s on 8 vCPUs (AMD EPYC).", "RPBE points that settle a minimum, and its search for lower states, in the DFT code, 2 runs (109 atoms): 110 to 155 s each on one H100.", "RPBE points that settle a saddle, and its search for lower states, in the DFT code (109 atoms): 86 s on one H100."]}